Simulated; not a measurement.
{"material": "amorphous Ti₅₉Al₁₈Zr₁₈Si₅ oxide", "nominal_atomic_percent": {"Al": 6.19, "O": 65.64, "Si": 1.72, "Ti": 20.27, "Zr": 6.19}, "how_its_cells_were_made": "The learned potential PET-MAD-S 1.6 cooled 6 melts of about 99 atoms (starting temperature 2700 to 3500 K) at 60 to 77 K/ps, with its pressure corrected to DFT's, to 45% of their starting temperature, and then to 300 K in a few ps. VASP, in r²SCAN+rVV10 without spin, then relaxed each glass's atoms and volume at 0 K. Springs kept the hot anions from pairing. So fast a quench leaves more disorder than a real glass has, and the composition may really crystallise or unmix.", "cell": "Number 3 of 6. One cell's values scatter about the glass's.", "atoms_in_the_cell": {"Al": 6, "O": 65, "Si": 1, "Ti": 20, "Zr": 7}, "structure": {"method": "A learned potential's quench, last relaxed in r²SCAN+rVV10 by our DFT code.", "cubic_cell_side_angstrom": 10.397, "positions_angstrom": {"Al": [[0.82, 3.07, 7.3], [4.16, 7.66, 5.12], [0.27, 2.99, 2.93], [7.82, 8.31, 3.58], [9.75, 1.67, 0.62], [9.62, 5.54, 4.58]], "O": [[5.2, 6.11, 1.76], [7.03, 7.56, 7.14], [7.03, 2.59, 1.02], [2.23, 9.8, 5.24], [8.73, 7.21, 0.72], [9.53, 2.58, 6.81], [1.35, 2.18, 8.82], [0.02, 0.09, 7.54], [4.53, 8.55, 6.55], [4.25, 2.37, 8.03], [4.56, 3.69, 2.09], [2.96, 5.93, 0.47], [4.17, 7.64, 8.89], [0.83, 1.59, 3.94], [7.96, 4.8, 1.41], [2.9, 0.76, 1.06], [3.93, 4.21, 4.71], [8.35, 6.9, 4.49], [6.8, 9.28, 4.59], [0.53, 6.68, 3.66], [7.51, 0.54, 7.02], [2.01, 9.45, 9.74], [7.05, 9.36, 9.54], [9.2, 1.88, 2.35], [1.5, 4.27, 3.12], [4.5, 0.73, 5.83], [8.76, 9.41, 2.53], [3.06, 3.38, 10.24], [3.52, 8.55, 1.13], [5.11, 10.16, 8.28], [9.95, 9.57, 5.02], [5.44, 6.49, 4.82], [0.52, 5.19, 0.69], [8.56, 1.08, 4.65], [0.77, 4.64, 8.27], [8.5, 5.05, 6.02], [6.66, 4.48, 3.69], [3.21, 5.19, 7.15], [0.73, 7.9, 6.67], [4.14, 8.67, 3.73], [2.55, 6.95, 5.4], [0.73, 5.13, 5.7], [3.09, 6.12, 3.11], [2.14, 2.66, 6.12], [9.86, 8.51, 9.22], [5.04, 1.43, 10.26], [6.42, 2.72, 5.94], [8.44, 0.8, 10.14], [1.48, 7.03, 8.79], [6.19, 4.92, 6.99], [2.67, 10.35, 7.63], [6.39, 1.9, 3.34], [1.1, 9.43, 3.04], [8.45, 5.37, 9.14], [5.64, 10.12, 1.93], [7.25, 2.86, 8.55], [0.88, 2.58, 1.23], [6.81, 7.73, 2.25], [9.53, 3.14, 10.03], [6.38, 7.09, 9.82], [0.1, 0.04, 0.91], [5.92, 4.66, 10.13], [3.57, 1.52, 3.53], [1.12, 7.67, 1.04], [9.35, 4.06, 3.57]], "Si": [[4.11, 10.04, 6.97]], "Ti": [[2.3, 5.12, 4.5], [2.5, 1.24, 4.87], [6.96, 6.33, 0.92], [7.02, 6.31, 5.89], [5.01, 8.49, 2.23], [0.92, 9.09, 8.12], [2.87, 7.59, 10.04], [5.94, 8.21, 8.5], [4.35, 4.65, 0.52], [7.84, 3.88, 10.07], [9.17, 0.75, 6.38], [1.66, 6.07, 7.13], [1.22, 3.61, 10.15], [1.82, 9.7, 1.29], [7.69, 3.23, 2.63], [7.65, 3.62, 6.87], [5.05, 5.08, 3.37], [1.11, 8.48, 4.79], [9.9, 0.21, 3.41], [1.5, 6.18, 2.04]], "Zr": [[6.66, 0.96, 9.13], [3.16, 1.21, 9.34], [10.01, 6.44, 9.75], [8.74, 9.25, 0.38], [6.47, 0.75, 4.99], [4.52, 3.67, 6.66], [4.87, 1.57, 1.9]]}}, "density": {"method": "The volume that VASP's r²SCAN+rVV10 gave after the learned potential's quench.", "known_error": "It was 4% from the measured density (root mean square) in 45 oxide glasses and dense films.", "g_per_cm3": 4.17}, "thermal_conductivity": {"method": "Calculated by the harmonic theory of Allen and Feldman, in r²SCAN+rVV10 without spin, by our plane-wave PAW DFT code. That relaxed the cell's atoms again at its volume, to 0.003 eV/Å, and found its force constants by perturbation theory, at 500 eV and Γ. They were interpolated to 4×4×4 wavevectors, with the long-ranged forces of the Born charges. A mode's diffusivity sums its couplings to the others by the heat flux, and we gave that sum's delta function a Gaussian's standard deviation of 1.3 meV, which is four spacings of the lower half of the modes. The modes have Bose–Einstein statistics, and the structure is frozen at every temperature. Anharmonicity, the long free paths of sound waves, any electrons' heat and a film's interfaces are left out.", "known_error": "It usually reads low, and it failed its check on films. For about 55 bulk oxide glasses at room temperature, it gave a median 0.8 of the measured value, and 0.65 to 1.1 for eight in ten. About a quarter of those were measured as diffusivities, which we multiplied by our own heat capacities. For 19 oxide and nitride films the median was 0.8 too, but that range was 0.5 to 1.6, and it predicted the changes between one laboratory's films no better than assuming none. In–Zn and In–Ga–Zn oxides read 0.45 to 0.75, and no oxide of Hf or Zr could be checked. Other temperatures are nearly unchecked, and the cold values can be much lower still, as Si₃N₄'s was at 100 K.", "cautions": ["Some of these results are doubtful; see the notes after them."], "at_300_k_w_per_m_k": 1.21, "along_x_y_and_z_at_300_k_w_per_m_k": [1.14, 1.18, 1.29], "by_temperature_w_per_m_k": {"100 K": 0.544, "150 K": 0.795, "200 K": 0.979, "250 K": 1.11, "300 K": 1.21, "400 K": 1.33, "500 K": 1.39, "600 K": 1.43}, "notes_on_the_results": {"cautions": ["In this cell, some interpolated modes away from Γ are imaginary, and are left out.", "In this cell, halving or doubling the Gaussian changes the value at 100 K by 11%."]}}, "dielectric_response": {"method": "Perturbation theory in r²SCAN+rVV10 by our DFT code, on a shifted 2×2×2 mesh, with the ions' part from the harmonic modes at Γ. One soft mode can dominate that part in a cell.", "known_error": "These weren't themselves checked against measurements. In 356 oxide cells both constants were a median 2% above those of a method in VASP, whose static constant erred by about 25% against measured oxides. That one was 1.6 to 1.8 times too high for five of nine films with much La or Zr, and only 0.4 to 0.6 of the four highest measured constants, those of Nb₂O₅, SrTa₂O₆, LaLuO₃ and a bismuth borate.", "electronic_dielectric_constant": 4.88, "static_dielectric_constant": 29.1, "mean_born_charges_e": {"Al": 3.25, "O": -2.48, "Si": 3.66, "Ti": 4.96, "Zr": 5.52}}, "run_times": ["r²SCAN+rVV10 relaxation, perturbation theory with a field and Allen–Feldman sums in our DFT code (99 atoms): 365 s on 16 vCPUs (AMD EPYC)."]}